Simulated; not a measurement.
{"formula": "SrTa2O6", "space_group": "P-31m", "property": "lattice thermal conductivity", "of": {"temperature_K": 300}, "method": {"name": "harmonic phonons by finite displacements in r²SCAN", "program": "Our DFT code for the forces and phonopy 4.13 for the interpolation, with our own scripts for the force constants and sums", "known_error": "In our tests of r²SCAN, 11 of 136 crystals with a measured structure had an imaginary mode, and in 7 crystals whose lowest mode was at 20i to 73i cm⁻¹, VASP's lay within 9 cm⁻¹ of it."}, "notes": ["The values leave out spin–orbit coupling.", "The remaining notes are on the crystal's structure and ground state.", "In a wide-gap oxide of Ti, V, Nb, Ta, Mo or W, the gap in r²SCAN is typically 0 to 15% below the measured edge of absorption, by our tests."], "values": {"conductivity_W_per_m_K": null}, "structure": {"cell": {"a": 5.314, "c": 5.305}, "sites": [["Sr", "1a", 0, 0, 0], ["Ta", "2d", "1/3", "2/3", 0.5], ["O", "6k", 0.3817, 0, 0.2934]], "relaxed_in": "r²SCAN", "starting_structure": "a calculated one from the Alexandria database"}, "ground_state": {"method": "r²SCAN", "program": "our DFT code", "energy_above_hull_meV_per_atom": 36, "magnetic_order": "none"}, "notes_on_the_results": {"notes": ["No conductivity was calculated, since the Boltzmann equation needs every phonon to be real.", "There are imaginary modes at 1 of the 8 wavevectors that were calculated. The lowest calculated mode is 17i cm⁻¹ at Γ. It has 100% of its kinetic energy on Ta, and moves the atoms mostly along c. Ta moves furthest. So the crystal would probably distort at 0 K, unless zero-point motion prevents it. Heat can make such a structure stable, which harmonic phonons can't show.", "The remaining notes are on the crystal's structure and ground state.", "The crystal lies 36 meV per atom above another structure of this formula, a measured one (COD 1534928) in space group Pnma."]}, "run_times": {"this_property": ["Our DFT code, r²SCAN single point, 29 runs: from 7 s (9 atoms, 96 k-points) to 23 s (18 atoms, 48 k-points) on 4 vCPUs (AMD EPYC), summing to 8.6 min.", "Our DFT code, r²SCAN single point, 25 runs: from 10 s (27 atoms, 32 k-points) to 22 s (54 atoms, 16 k-points) on 16 vCPUs (AMD EPYC), summing to 7.4 min.", "Our DFT code, r²SCAN DFPT permittivity and Born charges with their ground state (9 atoms, 81 k-points, further k-points of its own for the field's response): 13 s on 4 vCPUs (AMD EPYC).", "phonopy, phonon spectrum and thermal properties from given force constants (9 atoms): 3 s on 4 vCPUs (AMD EPYC).", "phonopy, phonon density of states from given force constants (9 atoms): 3 s on 4 vCPUs (AMD EPYC).", "Together these used 2.6 vCPU-hours."]}}